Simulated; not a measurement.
{"formula": "Mg4MnTe4Se", "space_group": "I-4", "property": "surface energy and band edges", "of": {"face": "(1 0 1)", "terminations": ["Te, with Mg at 0.41 Å beneath it as cut", "Mg, with Te at 0.14 Å beneath it as cut"]}, "method": {"name": "r²SCAN+rVV10 on a slab", "program": "dft"}, "notes": ["The cut breaks 6.8 Mg–Te (2.78 to 2.79 Å) and 1.7 Mn–Te (2.73 Å) bonds per nm², for the two new faces together.", "The slab's two sides differ, so its energy and stress are their means, and any pair of numbers is in the order of the terminations.", "The slab is bare and stoichiometric. A learned potential (PET-OMat) chose its cut.", "The values leave out spin–orbit coupling.", "The remaining notes are on the crystal's structure and ground state.", "Without a U, the gap in r²SCAN+rVV10 of a compound with moments on an open d shell can be several times too narrow.", "With spin–orbit coupling a gap in r²SCAN+rVV10 is usually too narrow, so it needn't be nearer the real one than the gap without.", "r²SCAN+rVV10 can choose the wrong magnetic order, or give one to a crystal that really has none."], "caution": "Some of these results are doubtful; see the notes after them.", "values": {"mean_surface_energy_J_per_m2": null, "ionisation_energy_eV": null, "electron_affinity_eV": null}, "structure": {"cell": {"a": 9.968, "c": 6.315}, "sites": [["Mg", "8g", 0.0946, 0.3089, 0.4828], ["Mn", "2a", 0, 0, 0], ["Te", "8g", 0.0989, 0.7985, 0.7536], ["Se", "2c", 0, 0.5, 0.25]], "relaxed_in": "r²SCAN+rVV10", "starting_structure": "a calculated one, made by putting other elements into a structure from the Materials Project or the Crystallography Open Database and relaxing it with the learned potential PET-OMat", "slab": {"atoms": 60, "thickness_A": 16.0, "surface_cell": {"a": 9.97, "b": 11.8, "gamma": 90.0}}}, "ground_state": {"method": "r²SCAN+rVV10", "program": "dft", "energy_above_hull_meV_per_atom": 21, "magnetic_order": "antiferromagnetic"}, "notes_on_the_results": {"notes": ["As cut, the slab has an electric field inside, from a polar cut or from charge that passes between its sides, and it wasn't relaxed. Another termination of this face needn't have one. Such a field tilts a slab's levels, and makes its energy depend on its thickness. So its figures are unreliable, and none is given as a value.", "The remaining notes are on the crystal's structure and ground state.", "The ground state's band edges weren't searched for again with spin–orbit coupling, so its gap with that may be too wide."], "on_the_method": {"known_error": "None applies, since it gives no value."}}, "run_times": {"this_property": ["The learned potential PET-OMat, first guess at the structure, which DFT may not use (20 atoms): 7 s on 4 vCPUs (AMD EPYC).", "The learned potential PET-OMat, screening and relaxations of candidate slabs, 6 runs: from 11 s (at most 96 atoms) to 4.2 min (at most 96 atoms, 11 faces) on 16 vCPUs, summing to 13 min.", "r²SCAN+rVV10 relaxation in a fixed cell, 9 runs (spin-polarised, cell with vacuum): from 96 s (40 atoms, 6 k-points, 5 steps) to 9.1 min (120 atoms, 4 k-points, 5 steps) on 16 vCPUs (AMD EPYC), summing to 32 min.", "r²SCAN+rVV10 relaxation in a fixed cell (160 atoms, 2 k-points, spin-polarised, cell with vacuum, 4 steps): 3.6 min on 32 vCPUs (Intel Xeon).", "r²SCAN+rVV10 single point, 32 runs (spin-polarised): from 17 s (20 atoms, 32 k-points) to 12 min (60 atoms, 30 k-points, cell with vacuum) on 16 vCPUs (AMD EPYC), summing to 1.7 h.", "r²SCAN+rVV10 single point (120 atoms, 20 k-points, spin-polarised, cell with vacuum): 27 min on 32 vCPUs (Intel Xeon).", "r²SCAN+rVV10 single point with band energies, 4 runs (spin-polarised, cell with vacuum): from 4.3 min (60 atoms, 8 k-points, bands at 17 k-points) to 15 min (120 atoms, 4 k-points, bands at 14 k-points) on 16 vCPUs, summing to 37 min.", "r²SCAN+rVV10 single point with band energies (20 atoms, 16 k-points, bands at 1 k-point, spin-polarised): 31 s on 4 vCPUs (AMD EPYC).", "r²SCAN+rVV10 single point with band energies (160 atoms, 4 k-points, bands at 10 k-points, spin-polarised, cell with vacuum): 15 min on 32 vCPUs (Intel Xeon).", "HSE06 single point with band energies (20 atoms, 16 k-points, bands at 1 k-point, spin-polarised): 68 s on 32 vCPUs (AMD EPYC).", "HSE06 single point, 5 runs (spin-polarised, cell with vacuum): from 1.9 min (40 atoms, 2 k-points) to 7.8 min (40 atoms, 6 k-points) on 16 vCPUs (AMD EPYC), summing to 25 min.", "Together these used 80 vCPU-hours.", "These runs were for 7 cuts of its faces together."]}}